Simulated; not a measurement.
{"material": "amorphous Y₀.₇Sm₀.₃O₁.₅ on GaAs", "family": "amorphous insulators on silicon, germanium and other cubic channels", "design": {"channel": "GaAs", "host": "Y", "guest": "Sm", "share": 0.3, "nitrogen": 0}, "what": "one periodic stack of amorphous Y₀.₇Sm₀.₃O₁.₅ and GaAs(001), with two interfaces", "formula": "Ga48Sm15Y35As40O87", "method": "A stack is periodic, with two abrupt interfaces on GaAs(001), and has no native oxide, interlayer, hydrogen or fixed charge. Both of the channel's faces end in Ga. The insulator has just enough extra anions to take the electrons of the faces' cut bonds. The insulator was melted and quenched between the faces by the learned potential PET-MAD, with every mass set to 25 u, under restraints that keep the channel whole, its back bonds free of anions, the anions apart and the film unpolarised. Then r²SCAN relaxed it for up to about eight steps at one k-point, with the channel's inner planes held, and lined up the two sides by the potentials at their atoms. The insulator's edges are medians over 6 cells of the glass alone, which PET-MAD quenched and r²SCAN relaxed. They are from PBE0 with 1/ε∞ of exact exchange, in one snapshot of PET-MAD's zero-point and 300 K vibrations. The channel's edges are HSE06's at r²SCAN's lattice, with the valence edge raised as spin–orbit coupling raises r²SCAN's. The code is our DFT code, but for the channel's lattice and spin–orbit shift and the glass's ε∞, which are VASP's.", "check_against_measurements": {"summary": "This method failed its check, against internal photoemission from one group on 12 channels and photoemission from seven groups on silicon. Between channels, a change in the insulator's conduction edge over the channel's valence edge was 0.68 eV off (root mean square), where 0.5 was allowed and predicting no change gives 0.70. A change of insulator was 0.69 eV off for electrons, against 0.64, and 0.87 for holes, against 0.92. Without silica, both were about twice as far off as predicting no change. Against internal photoemission, the conduction edges of insulators other than silica lay 0.5 eV too low on silicon, on average, and 0.5 eV too high on germanium. Barriers for holes were 0.7 eV too high on average, and Al₂O₃'s and HfO₂'s on silicon 0.9 to 2.3 eV too high. Nine of the alloy channels weren't compared, SiGe among them. The channel's gap, which the barrier for electrons subtracts, is unchecked, as are the density, the permittivity and the bonds.", "properties": {}}, "known_limit": "Where our DFT code holds a lanthanide's 4f shell in the core, it uses pslibrary's PAW files with an added f projector. That projector was set by agreement with VASP, so a repeat in VASP isn't wholly independent.", "caveats": ["The potential feels no long-range field, and it sets where the ions near the interface end up, and so the interface's dipole. Melting eight pairs again in r²SCAN moved their mean barriers by up to 0.7 eV, and the standard errors leave that out.", "A stack has a gap if r²SCAN gives it over 0.3 eV at its one k-point. The others are averaged in, and the mean is unsound if they are the majority.", "The learned potential treated Sm as Y. DFT has Sm with its 4f shell in the core, so the edges leave out any 4f levels.", "By our own rule, a cell is partly crystallised if its cations' strongest Bragg peak is over half a perfect crystal's. Glassy ones have 0.15 to 0.4 of it, and some lie between.", "The hybrid's gaps of these glasses can miss those of real films by about 2 eV either way. Silica's is 9.9 eV against a measured 8.9 (Afanas'ev and Stesmans, 2000)."], "this_stack": {"electron_barrier_ev": 1.9, "hole_barrier_ev": 2.444, "r2scan_gap_at_one_k_point_ev": 1.818}, "mean_of_all_stacks": {"electron_barrier_ev": 1.853, "hole_barrier_ev": 2.492, "percent_with_a_gap": 100.0}, "partly_crystallised": false, "strongest_bragg_peak_of_the_cations": 0.261, "mean_atom_of_the_channel_faces": {"bonds_to_insulator_anions": 2.0, "bonds_to_insulator_cations": 0.0, "bonds_along_the_face": 0.0, "share_with_under_four_bonds": 0.0}, "largest_force_left_ev_angstrom": 0.112, "quench_ps": 13.8, "structure_from_learned_potential": {"lattice_angstrom": [[11.336, 0.0, 0.0], [0.0, 11.336, 0.0], [0.0, 0.0, 32.321]], "sites_fractional": [["Ga", 0.0155, 0.0127, 0.4299], ["Ga", 0.2391, 0.2285, 0.4391], ["Ga", 0.98, 0.5051, 0.4421], ["Ga", 0.2743, 0.7792, 0.4451], ["Ga", 0.4877, 0.9791, 0.4345], ["Ga", 0.7666, 0.2922, 0.4429], ["Ga", 0.5039, 0.5084, 0.4459], ["Ga", 0.705, 0.7329, 0.4473], ["As", 0.1281, 0.3857, 0.4006], ["As", 0.3774, 0.1251, 0.3942], ["As", 0.1323, 0.8697, 0.3941], ["As", 0.3737, 0.6286, 0.4004], ["As", 0.6215, 0.3825, 0.3979], ["As", 0.8621, 0.1298, 0.3961], ["As", 0.6222, 0.8649, 0.3934], ["As", 0.8642, 0.637, 0.3991], ["Ga", 0.0034, 0.2559, 0.3537], ["Ga", 0.2509, 0.0013, 0.3501], ["Ga", 0.9976, 0.749, 0.3518], ["Ga", 0.2505, 0.5029, 0.3536], ["Ga", 0.5022, 0.2523, 0.3517], ["Ga", 0.7475, 0.9987, 0.3507], ["Ga", 0.4949, 0.7438, 0.3509], ["Ga", 0.7502, 0.5042, 0.3524], ["As", 0.125, 0.125, 0.3069], ["As", 0.375, 0.375, 0.3069], ["As", 0.125, 0.625, 0.3069], ["As", 0.375, 0.875, 0.3069], ["As", 0.625, 0.125, 0.3069], ["As", 0.875, 0.375, 0.3069], ["As", 0.625, 0.625, 0.3069], ["As", 0.875, 0.875, 0.3069], ["Ga", 0.0, 0.0, 0.2631], ["Ga", 0.25, 0.25, 0.2631], ["Ga", 0.0, 0.5, 0.2631], ["Ga", 0.25, 0.75, 0.2631], ["Ga", 0.5, 0.0, 0.2631], ["Ga", 0.75, 0.25, 0.2631], ["Ga", 0.5, 0.5, 0.2631], ["Ga", 0.75, 0.75, 0.2631], ["As", 0.125, 0.375, 0.2192], ["As", 0.375, 0.125, 0.2192], ["As", 0.125, 0.875, 0.2192], ["As", 0.375, 0.625, 0.2192], ["As", 0.625, 0.375, 0.2192], ["As", 0.875, 0.125, 0.2192], ["As", 0.625, 0.875, 0.2192], ["As", 0.875, 0.625, 0.2192], ["Ga", 0.0, 0.25, 0.1754], ["Ga", 0.25, 0.0, 0.1754], ["Ga", 0.0, 0.75, 0.1754], ["Ga", 0.25, 0.5, 0.1754], ["Ga", 0.5, 0.25, 0.1754], ["Ga", 0.75, 0.0, 0.1754], ["Ga", 0.5, 0.75, 0.1754], ["Ga", 0.75, 0.5, 0.1754], ["As", 0.125, 0.125, 0.1315], ["As", 0.375, 0.375, 0.1315], ["As", 0.125, 0.625, 0.1315], ["As", 0.375, 0.875, 0.1315], ["As", 0.625, 0.125, 0.1315], ["As", 0.875, 0.375, 0.1315], ["As", 0.625, 0.625, 0.1315], ["As", 0.875, 0.875, 0.1315], ["Ga", 0.0016, 0.9995, 0.088], ["Ga", 0.2533, 0.247, 0.0887], ["Ga", 0.0002, 0.4993, 0.0886], ["Ga", 0.252, 0.7489, 0.0874], ["Ga", 0.5135, 0.9865, 0.0881], ["Ga", 0.7462, 0.2574, 0.0867], ["Ga", 0.5043, 0.4996, 0.0859], ["Ga", 0.7496, 0.7525, 0.0841], ["As", 0.1242, 0.3715, 0.0453], ["As", 0.394, 0.1239, 0.0511], ["As", 0.138, 0.8856, 0.0434], ["As", 0.3718, 0.6191, 0.0424], ["As", 0.6375, 0.3925, 0.039], ["As", 0.8661, 0.1193, 0.046], ["As", 0.6218, 0.8643, 0.034], ["As", 0.8878, 0.6293, 0.042], ["Ga", 0.9824, 0.2548, 0.0063], ["Ga", 0.3047, 0.9827, 0.006], ["Ga", 0.033, 0.7422, 0.0017], ["Ga", 0.2247, 0.5133, 0.0003], ["Ga", 0.5114, 0.245, 0.0054], ["Ga", 0.7209, 0.032, 0.9963], ["Ga", 0.467, 0.7379, 0.9885], ["Ga", 0.7952, 0.5009, 0.9907], ["O", 0.5397, 0.8975, 0.663], ["O", 0.3752, 0.0523, 0.7392], ["O", 0.066, 0.4776, 0.6788], ["Y", 0.2371, 0.2439, 0.9362], ["Y", 0.4181, 0.0049, 0.5252], ["O", 0.4772, 0.6343, 0.9442], ["O", 0.9163, 0.9153, 0.881], ["O", 0.7347, 0.9273, 0.8099], ["O", 0.3248, 0.7886, 0.8914], ["O", 0.0438, 0.1977, 0.9575], ["Y", 0.9981, 0.9991, 0.9375], ["Y", 0.2302, 0.6147, 0.5448], ["O", 0.6147, 0.614, 0.4714], ["O", 0.7798, 0.0305, 0.5478], ["Y", 0.1782, 0.1511, 0.6511], ["Y", 0.1818, 0.7972, 0.7663], ["Y", 0.4914, 0.7023, 0.872], ["O", 0.5274, 0.5759, 0.6597], ["Y", 0.1551, 0.4167, 0.7415], ["O", 0.6467, 0.674, 0.5891], ["O", 0.5296, 0.163, 0.7935], ["O", 0.8251, 0.8885, 0.6289], ["O", 0.4014, 0.3173, 0.9732], ["O", 0.5195, 0.9115, 0.5738], ["Y", 0.8594, 0.0072, 0.7664], ["Y", 0.5497, 0.2129, 0.8565], ["Sm", 0.4733, 0.7463, 0.6101], ["O", 0.0357, 0.5941, 0.8906], ["O", 0.5057, 0.7984, 0.8105], ["O", 0.1061, 0.7482, 0.5693], ["Y", 0.9491, 0.3052, 0.8222], ["Y", 0.3424, 0.3263, 0.5434], ["Y", 0.5666, 0.5541, 0.5374], ["O", 0.7861, 0.4223, 0.6865], ["Y", 0.7179, 0.8519, 0.561], ["Y", 0.2151, 0.6454, 0.9094], ["O", 0.8794, 0.3485, 0.8861], ["Y", 0.1735, 0.0965, 0.7572], ["O", 0.004, 0.248, 0.6346], ["O", 0.2251, 0.9995, 0.5425], ["O", 0.7209, 0.1531, 0.8739], ["Sm", 0.8825, 0.115, 0.5984], ["O", 0.3786, 0.2786, 0.8859], ["O", 0.6766, 0.6302, 0.7446], ["Y", 0.7632, 0.032, 0.483], ["O", 0.1266, 0.314, 0.8832], ["O", 0.7262, 0.2255, 0.4923], ["Y", 0.2632, 0.3737, 0.8416], ["O", 0.1019, 0.4349, 0.8108], ["O", 0.4938, 0.0237, 0.8691], ["O", 0.9702, 0.8139, 0.9561], ["O", 0.7283, 0.4355, 0.5571], ["O", 0.2784, 0.2853, 0.7784], ["O", 0.2619, 0.2899, 0.6123], ["O", 0.8742, 0.7542, 0.551], ["Sm", 0.3389, 0.9658, 0.9082], ["O", 0.1236, 0.7596, 0.8294], ["O", 0.9741, 0.971, 0.4851], ["O", 0.2736, 0.212, 0.4954], ["Sm", 0.7118, 0.807, 0.675], ["Y", 0.9437, 0.7013, 0.6076], ["O", 0.8815, 0.3618, 0.9774], ["Y", 0.0732, 0.9506, 0.8389], ["O", 0.0336, 0.922, 0.7659], ["Y", 0.0018, 0.7709, 0.5045], ["O", 0.534, 0.4149, 0.7455], ["O", 0.1745, 0.4302, 0.5449], ["O", 0.8263, 0.8597, 0.7226], ["Sm", 0.1026, 0.4091, 0.6104], ["O", 0.4516, 0.4416, 0.4956], ["Sm", 0.932, 0.2856, 0.6945], ["O", 0.7623, 0.3665, 0.8136], ["O", 0.085, 0.6292, 0.7513], ["O", 0.1279, 0.241, 0.7118], ["O", 0.3425, 0.5358, 0.8739], ["O", 0.1681, 0.9841, 0.7004], ["O", 0.5648, 0.0357, 0.4806], ["O", 0.9898, 0.5755, 0.494], ["Sm", 0.2123, 0.6394, 0.6736], ["O", 0.1435, 0.6434, 0.9778], ["O", 0.5009, 0.4074, 0.5828], ["Y", 0.7202, 0.9645, 0.8756], ["Y", 0.099, 0.1196, 0.5143], ["Y", 0.4484, 0.9811, 0.8005], ["Sm", 0.7613, 0.2392, 0.9298], ["Y", 0.0216, 0.6063, 0.8185], ["O", 0.1917, 0.7245, 0.4889], ["O", 0.105, 0.1376, 0.4476], ["O", 0.4687, 0.1663, 0.5611], ["O", 0.2515, 0.9679, 0.8055], ["O", 0.2778, 0.0747, 0.9611], ["O", 0.9428, 0.5119, 0.5931], ["Y", 0.5129, 0.0931, 0.625], ["Y", 0.4407, 0.2444, 0.7403], ["O", 0.8046, 0.0391, 0.9463], ["O", 0.0398, 0.7383, 0.6697], ["O", 0.0511, 0.0114, 0.6224], ["O", 0.596, 0.5777, 0.8372], ["O", 0.3753, 0.8944, 0.465], ["Y", 0.6889, 0.7335, 0.8035], ["Y", 0.6407, 0.259, 0.5526], ["O", 0.9354, 0.4068, 0.7525], ["O", 0.6176, 0.3622, 0.9054], ["O", 0.6269, 0.1588, 0.9777], ["O", 0.969, 0.2294, 0.5485], ["Sm", 0.8695, 0.723, 0.904], ["Sm", 0.9124, 0.4215, 0.5319], ["Y", 0.0122, 0.4238, 0.9232], ["O", 0.8086, 0.6474, 0.6568], ["O", 0.8414, 0.6394, 0.8378], ["Sm", 0.7185, 0.4391, 0.7532], ["O", 0.7423, 0.8352, 0.489], ["O", 0.4118, 0.6602, 0.5548], ["O", 0.2999, 0.7854, 0.6387], ["Sm", 0.4479, 0.4413, 0.9252], ["O", 0.9994, 0.126, 0.8049], ["O", 0.8857, 0.3844, 0.463], ["Sm", 0.3569, 0.9183, 0.6888], ["Y", 0.399, 0.4093, 0.6421], ["Y", 0.7082, 0.5079, 0.6278], ["O", 0.6804, 0.7776, 0.8874], ["Y", 0.4778, 0.5899, 0.7252], ["Sm", 0.1942, 0.9034, 0.5978], ["O", 0.3244, 0.0297, 0.6325], ["O", 0.4594, 0.237, 0.6705], ["O", 0.1506, 0.0112, 0.8954], ["O", 0.3873, 0.8739, 0.9734], ["O", 0.3314, 0.7428, 0.7247], ["Sm", 0.9317, 0.5855, 0.705], ["Y", 0.7332, 0.4814, 0.8668], ["O", 0.6973, 0.1814, 0.6104], ["O", 0.2513, 0.54, 0.6185], ["Y", 0.9822, 0.9268, 0.6829], ["O", 0.2242, 0.4514, 0.9463], ["O", 0.8083, 0.5585, 0.9369], ["O", 0.897, 0.1007, 0.7083], ["O", 0.3144, 0.4869, 0.7062]]}, "structure_after_r2scan": {"lattice_angstrom": [[11.336, 0.0, 0.0], [0.0, 11.336, 0.0], [0.0, 0.0, 32.321]], "sites_fractional": [["Ga", 0.0166, 0.0143, 0.4279], ["Ga", 0.2427, 0.2271, 0.4408], ["Ga", 0.978, 0.5016, 0.4417], ["Ga", 0.262, 0.7863, 0.4407], ["Ga", 0.4891, 0.9677, 0.4354], ["Ga", 0.7681, 0.2854, 0.4383], ["Ga", 0.5025, 0.5004, 0.4416], ["Ga", 0.7092, 0.7191, 0.4405], ["As", 0.13, 0.3837, 0.4012], ["As", 0.3835, 0.1243, 0.3962], ["As", 0.13, 0.8755, 0.3898], ["As", 0.37, 0.6285, 0.3999], ["As", 0.6235, 0.3809, 0.3944], ["As", 0.8647, 0.1291, 0.3933], ["As", 0.6217, 0.8613, 0.3916], ["As", 0.8679, 0.6302, 0.396], ["Ga", 0.0057, 0.2565, 0.3534], ["Ga", 0.2556, 0.0066, 0.35], ["Ga", 0.9978, 0.7486, 0.3506], ["Ga", 0.2498, 0.5022, 0.3534], ["Ga", 0.5019, 0.2506, 0.3513], ["Ga", 0.7467, 0.9971, 0.3503], ["Ga", 0.4919, 0.7411, 0.3503], ["Ga", 0.7505, 0.5019, 0.3505], ["As", 0.125, 0.125, 0.3069], ["As", 0.375, 0.375, 0.3069], ["As", 0.125, 0.625, 0.3069], ["As", 0.375, 0.875, 0.3069], ["As", 0.625, 0.125, 0.3069], ["As", 0.875, 0.375, 0.3069], ["As", 0.625, 0.625, 0.3069], ["As", 0.875, 0.875, 0.3069], ["Ga", 0.0, 0.0, 0.2631], ["Ga", 0.25, 0.25, 0.2631], ["Ga", 0.0, 0.5, 0.2631], ["Ga", 0.25, 0.75, 0.2631], ["Ga", 0.5, 0.0, 0.2631], ["Ga", 0.75, 0.25, 0.2631], ["Ga", 0.5, 0.5, 0.2631], ["Ga", 0.75, 0.75, 0.2631], ["As", 0.125, 0.375, 0.2192], ["As", 0.375, 0.125, 0.2192], ["As", 0.125, 0.875, 0.2192], ["As", 0.375, 0.625, 0.2192], ["As", 0.625, 0.375, 0.2192], ["As", 0.875, 0.125, 0.2192], ["As", 0.625, 0.875, 0.2192], ["As", 0.875, 0.625, 0.2192], ["Ga", 0.0, 0.25, 0.1754], ["Ga", 0.25, 0.0, 0.1754], ["Ga", 0.0, 0.75, 0.1754], ["Ga", 0.25, 0.5, 0.1754], ["Ga", 0.5, 0.25, 0.1754], ["Ga", 0.75, 0.0, 0.1754], ["Ga", 0.5, 0.75, 0.1754], ["Ga", 0.75, 0.5, 0.1754], ["As", 0.125, 0.125, 0.1315], ["As", 0.375, 0.375, 0.1315], ["As", 0.125, 0.625, 0.1315], ["As", 0.375, 0.875, 0.1315], ["As", 0.625, 0.125, 0.1315], ["As", 0.875, 0.375, 0.1315], ["As", 0.625, 0.625, 0.1315], ["As", 0.875, 0.875, 0.1315], ["Ga", 0.0004, 0.9987, 0.0884], ["Ga", 0.2532, 0.2471, 0.0892], ["Ga", 0.9986, 0.5013, 0.0882], ["Ga", 0.2532, 0.7449, 0.0886], ["Ga", 0.5116, 0.9873, 0.0879], ["Ga", 0.7451, 0.2569, 0.0865], ["Ga", 0.5014, 0.5, 0.0853], ["Ga", 0.7487, 0.7533, 0.0847], ["As", 0.1235, 0.3711, 0.046], ["As", 0.3861, 0.12, 0.051], ["As", 0.133, 0.8745, 0.0464], ["As", 0.3668, 0.6185, 0.0406], ["As", 0.6302, 0.3884, 0.0377], ["As", 0.864, 0.117, 0.0457], ["As", 0.6195, 0.8624, 0.0348], ["As", 0.8846, 0.6334, 0.0424], ["Ga", 0.9778, 0.2595, 0.0079], ["Ga", 0.2853, 0.979, 0.0086], ["Ga", 0.0328, 0.7396, 0.0002], ["Ga", 0.2169, 0.5107, 0.9989], ["Ga", 0.5053, 0.2337, 0.0046], ["Ga", 0.7204, 0.0244, 0.9963], ["Ga", 0.4629, 0.7456, 0.9886], ["Ga", 0.785, 0.5066, 0.9928], ["O", 0.5544, 0.9513, 0.6683], ["O", 0.3738, 0.0599, 0.7443], ["O", 0.0663, 0.4917, 0.6789], ["Y", 0.2205, 0.2328, 0.9339], ["Y", 0.4081, 0.0006, 0.5257], ["O", 0.4757, 0.6436, 0.9442], ["O", 0.9227, 0.9249, 0.8799], ["O", 0.7269, 0.9338, 0.8086], ["O", 0.3228, 0.7997, 0.8917], ["O", 0.0223, 0.2105, 0.9552], ["Y", 0.0097, 0.0096, 0.9389], ["Y", 0.1987, 0.6072, 0.529], ["O", 0.6142, 0.6069, 0.4663], ["O", 0.7396, 0.0282, 0.5466], ["Y", 0.1761, 0.1531, 0.6507], ["Y", 0.2084, 0.7926, 0.7765], ["Y", 0.4907, 0.7058, 0.8741], ["O", 0.5207, 0.5746, 0.6594], ["Y", 0.1465, 0.4199, 0.7423], ["O", 0.6368, 0.6575, 0.577], ["O", 0.5286, 0.1751, 0.7975], ["O", 0.8403, 0.9098, 0.6386], ["O", 0.3927, 0.2878, 0.9694], ["O", 0.4868, 0.8717, 0.5668], ["Y", 0.8734, 0.9959, 0.7699], ["Y", 0.5503, 0.2165, 0.8606], ["Sm", 0.4421, 0.6872, 0.6018], ["O", 0.023, 0.5886, 0.8883], ["O", 0.4966, 0.7996, 0.812], ["O", 0.0947, 0.7341, 0.565], ["Y", 0.9569, 0.2947, 0.8349], ["Y", 0.3408, 0.328, 0.5463], ["Y", 0.5672, 0.525, 0.531], ["O", 0.7785, 0.4294, 0.6839], ["Y", 0.6749, 0.8349, 0.5463], ["Y", 0.201, 0.6591, 0.9014], ["O", 0.8776, 0.3575, 0.8929], ["Y", 0.1784, 0.0999, 0.7584], ["O", 0.0008, 0.2501, 0.6332], ["O", 0.2182, 0.9892, 0.5397], ["O", 0.7306, 0.1616, 0.8743], ["Sm", 0.8718, 0.0889, 0.5999], ["O", 0.3687, 0.2752, 0.8848], ["O", 0.6737, 0.6406, 0.7453], ["Y", 0.7687, 0.0257, 0.4817], ["O", 0.1145, 0.3174, 0.883], ["O", 0.717, 0.2104, 0.4843], ["Y", 0.2562, 0.3754, 0.8422], ["O", 0.0914, 0.4314, 0.8112], ["O", 0.5059, 0.0274, 0.8716], ["O", 0.9902, 0.8208, 0.9536], ["O", 0.7229, 0.4111, 0.5519], ["O", 0.2709, 0.2873, 0.78], ["O", 0.2617, 0.2956, 0.6119], ["O", 0.8632, 0.8077, 0.5561], ["Sm", 0.3408, 0.9768, 0.9104], ["O", 0.1292, 0.7479, 0.8373], ["O", 0.9698, 0.9714, 0.4824], ["O", 0.2706, 0.2111, 0.4973], ["Sm", 0.7101, 0.8268, 0.6787], ["Y", 0.9311, 0.7161, 0.6069], ["O", 0.8806, 0.3746, 0.9821], ["Y", 0.0821, 0.9565, 0.8406], ["O", 0.0566, 0.9173, 0.769], ["Y", 0.9736, 0.7758, 0.5035], ["O", 0.5337, 0.419, 0.7482], ["O", 0.1521, 0.4234, 0.5434], ["O", 0.8494, 0.8399, 0.7267], ["Sm", 0.1005, 0.4233, 0.6131], ["O", 0.4565, 0.417, 0.4885], ["Sm", 0.9226, 0.2859, 0.6943], ["O", 0.7853, 0.3779, 0.8171], ["O", 0.1, 0.6392, 0.7527], ["O", 0.1222, 0.2453, 0.7123], ["O", 0.3315, 0.5411, 0.8735], ["O", 0.1734, 0.0005, 0.6996], ["O", 0.5715, 0.9962, 0.4836], ["O", 0.9869, 0.5731, 0.4939], ["Sm", 0.214, 0.6457, 0.6789], ["O", 0.1235, 0.6262, 0.9733], ["O", 0.4932, 0.4113, 0.5836], ["Y", 0.7242, 0.9732, 0.8756], ["Y", 0.0978, 0.1139, 0.5134], ["Y", 0.4567, 0.9881, 0.8033], ["Sm", 0.7662, 0.2398, 0.9352], ["Y", 0.013, 0.6033, 0.8163], ["O", 0.1615, 0.7335, 0.4795], ["O", 0.1083, 0.1357, 0.4462], ["O", 0.4681, 0.1628, 0.5595], ["O", 0.263, 0.9671, 0.811], ["O", 0.216, 0.0548, 0.9654], ["O", 0.9176, 0.5182, 0.594], ["Y", 0.5117, 0.1106, 0.6298], ["Y", 0.4367, 0.2532, 0.7445], ["O", 0.8064, 0.0301, 0.9468], ["O", 0.0408, 0.7463, 0.6646], ["O", 0.0576, 0.0112, 0.623], ["O", 0.5949, 0.5791, 0.8397], ["O", 0.3643, 0.8957, 0.4625], ["Y", 0.6826, 0.7387, 0.8059], ["Y", 0.6483, 0.2274, 0.5487], ["O", 0.9361, 0.437, 0.7477], ["O", 0.6136, 0.3638, 0.9069], ["O", 0.6199, 0.1451, 0.9778], ["O", 0.9503, 0.2028, 0.5439], ["Sm", 0.8697, 0.7297, 0.9041], ["Sm", 0.916, 0.4038, 0.5318], ["Y", 0.0121, 0.4351, 0.9293], ["O", 0.7937, 0.6611, 0.6527], ["O", 0.8369, 0.6474, 0.8363], ["Sm", 0.7235, 0.4474, 0.7562], ["O", 0.7664, 0.813, 0.4825], ["O", 0.386, 0.6168, 0.541], ["O", 0.3095, 0.7868, 0.641], ["Sm", 0.4366, 0.441, 0.9281], ["O", 0.0034, 0.1202, 0.8076], ["O", 0.8827, 0.3799, 0.4605], ["Sm", 0.3661, 0.927, 0.6895], ["Y", 0.3991, 0.4102, 0.6455], ["Y", 0.7204, 0.5035, 0.6226], ["O", 0.6766, 0.7861, 0.8851], ["Y", 0.4804, 0.5906, 0.7254], ["Sm", 0.195, 0.8937, 0.5978], ["O", 0.3246, 0.0357, 0.6305], ["O", 0.4518, 0.2405, 0.6749], ["O", 0.155, 0.048, 0.8924], ["O", 0.3834, 0.8841, 0.9752], ["O", 0.3423, 0.7464, 0.728], ["Sm", 0.9223, 0.6064, 0.7055], ["Y", 0.7349, 0.4843, 0.8701], ["O", 0.695, 0.1826, 0.612], ["O", 0.2684, 0.5464, 0.6211], ["Y", 0.9925, 0.9282, 0.6856], ["O", 0.2211, 0.4383, 0.9467], ["O", 0.8003, 0.5659, 0.9393], ["O", 0.8952, 0.0941, 0.7133], ["O", 0.3153, 0.483, 0.7093]]}, "definitions": "The barrier for holes is the channel's valence edge less the insulator's, and that for electrons is the insulator's conduction edge less the channel's. By our own rule, the glass's valence edge passes over one filled level for every 20 anions, which in oxides usually puts it 0.2 to 0.7 eV under the highest, and with nitrogen can put it further. Its conduction edge passes over up to as many empty levels that are spread over fewer than ten atoms.", "run_times": ["r²SCAN and HSE06 on the channel's crystal in our DFT code (8 atoms): 46 s on 16 vCPUs (Intel Xeon).", "melt, quench and vibrations of the glass with PET-MAD, 6 runs (100 atoms): 1,070 to 2,047 s each on 4 vCPUs (AMD EPYC, Intel Xeon).", "r²SCAN relaxation of the glass in our DFT code, 6 runs (100 atoms): 304 to 587 s each on 16 vCPUs (AMD EPYC, Intel Xeon).", "levels of the glass in our DFT code, once with HSE06 and twice with dielectric-dependent PBE0, 6 runs (100 atoms): 270 to 549 s each on 16 vCPUs (AMD EPYC, Intel Xeon).", "melt and quench of the insulator on the channel with PET-MAD, 10 runs (225 atoms): 669 to 1,077 s each on 16 vCPUs (AMD EPYC, Intel Xeon).", "r²SCAN relaxation of the stack in our DFT code, 10 runs (225 atoms): 293 to 759 s each on 16 vCPUs (AMD EPYC, Intel Xeon)."]}